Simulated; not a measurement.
{"formula": "W2SeS3", "space_group": "P-6m2", "property": "refractive index and optical absorption", "method": {"name": "r²SCAN+rVV10 by independent particles, moved to HSE06's gap, without excitons, local fields, phonons or spin–orbit coupling", "program": "dft", "known_error": "In our tests on 54 crystals with direct gaps over 1.2 eV, it missed the refractive index measured below the gap by 3% on average, while Abbe numbers were about a quarter too high, and absorption near the edge was often only half the measured."}, "notes": ["Local fields would lower the index and the absorption most for light polarised perpendicular to its layers. In our tests on four layered semiconductors, that index less the one within the layers was 0.2 to 0.6 too high, so a large birefringence may be half the real one, and a small one many times too small or of the wrong sign. If p, d or f levels of W form a band edge, spin–orbit coupling mixes them, which can brighten a weak or forbidden transition, though not one that parity forbids, and can shrink the spread between polarisations.", "The onsets share the error of HSE06's gap. In our tests on 150 semiconductors to which it gave 1 to 4 eV, HSE06 missed the measured gap by 0.3 eV on average, and was up to about 1 eV too narrow in ionic ones.", "The remaining notes are on the crystal's structure and ground state.", "With spin–orbit coupling a gap in r²SCAN+rVV10 is usually too narrow, so it needn't be nearer the real one than the gap without."], "caution": "Some of these results are doubtful; see the notes after them.", "structure": {"cell": {"a": 3.2, "c": 25.322}, "sites": [["W", "1a", 0, 0, 0], ["W", "1b", 0, 0, 0.5], ["W", "2h", "1/3", "2/3", 0.2457], ["Se", "2h", "1/3", "2/3", 0.4328], ["S", "2g", 0, 0, 0.1844], ["S", "2g", 0, 0, 0.307], ["S", "2h", "1/3", "2/3", 0.0613]], "relaxed_in": "r²SCAN+rVV10", "starting_structure": "a calculated one from the Alexandria database"}, "values": {"refractive_index_at_long_wavelengths": 3.37, "electronic_permittivity": 11.3, "refractive_index_at_589_nm": 4.2, "refractive_index_at_589_nm_by_polarisation": {"across c": 4.66, "along c": 3.09}, "birefringence_at_long_wavelengths": 0.706, "birefringence_at_589_nm": 1.57, "abbe_number": null, "onset_of_direct_absorption_at_1_per_μm_eV": 2.08, "onset_above_band_gap_eV": 0.65, "onset_of_direct_absorption_at_10_per_μm_eV": 2.25, "direct_absorption_at_589_nm_per_μm": 2.4, "efficiency_of_an_ideal_solar_cell_0.5_μm_thick_by_direct_absorption_percent": 14.2}, "ground_state": {"method": "r²SCAN+rVV10", "program": "dft", "energy_above_hull_meV_per_atom": 10, "magnetic_order": "none"}, "notes_on_the_results": {"notes": ["Every transition is moved up by 0.30 eV, which makes the least direct gap 1.44 eV, as in HSE06. That is also its band gap, to within 0.02 eV.", "The transition across r²SCAN+rVV10's least direct gap, at K, is weak: its Kane energy 2|p|²/m is 0.03 eV, as a mean over polarisations (0.05 across c and 0.00 along c). That is summed over the 3 transitions within about 0.03 eV of the lowest. The first transition at that point whose mean Kane energy is 1 eV or more lies 0.66 eV higher.", "Direct absorption that is under 1 per μm, but can still matter in a thick piece, begins at the least direct gap of 1.44 eV.", "Some polarisation reaches 1 per μm at 2.07 eV, and at 2.62 eV all of them do, a spread of 0.55 eV. By axis, it is first reached at 2.07 eV across c and 2.62 eV along c.", "Up to 8 eV, the mean ε₂, smoothed, has peaks of 14 at 3.2 eV and 12 at 5.3 eV.", "Light of 589 nm lies above the direct gap, so the index there is the real part of a complex one, which we haven't tested and which can change fast with the wavelength. The mean index rises by 0.3638 from 656 to 486 nm, for an Abbe number of 8.8, which doesn't count, since the crystal absorbs at or near those wavelengths.", "Sunlight (AM1.5G) offers 31.7 mA/cm² above the band gap of 1.43 eV, of which a film 500 nm thick on a mirror, with no reflection at its front, absorbs 13.9. With only the radiative loss of a perfect absorber with that gap, a film's efficiency would be 14.2%.", "Spin–orbit coupling, which is left out, narrows the least direct gap by 0.30 eV, and may move the onsets by as much. The absorption at 589 nm could then be much stronger. A solar cell's efficiency could be far from this one.", "The remaining notes are on the crystal's structure and ground state.", "The crystal's relaxation began in space group P3m1 with 12 atoms in the primitive cell, and ended within 0.03 Å of the higher symmetry of space group P-6m2.", "At its size, the gap in r²SCAN+rVV10 is typically 20 to 40% too narrow, by our tests, and can be under half the real one."]}, "run_times": {"this_property": ["HSE06 single point with band energies (12 atoms, 162 k-points, bands at 1 k-point): 55 s on 16 vCPUs (AMD EPYC).", "r²SCAN+rVV10 single point with independent-particle optics, 2 runs (12 atoms, 162 k-points): 37 s (1 k-point for the optics, 37 empty bands) and 8.1 min (65 empty bands) on 4 vCPUs (AMD EPYC).", "Together these used 50 vCPU-minutes."]}}